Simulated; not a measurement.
{"formula": "La2FePdGe4", "space_group": "Amm2", "property": "magnetic ground state among collinear orders", "method": {"name": "r²SCAN", "program": "dft", "known_error": "On metals of V to Ni other than oxides and halides in our tests, it told rightly whether a magnet has a net moment or is an antiferromagnet in 82 of 96, made strong magnets' net moments 14% too large on average, and gave moments to 13 of 22 that have no magnetic order. Its competing phases and elements may have used any of our builds. Put on one zero, their energies agreed within 0.13 meV per atom in nine of ten, but about one magnetic run in fifty ended in another state."}, "notes": ["The moments are spins alone, and a site's is that within a sphere whose radius is about 0.4 of its atom's shortest bond.", "A label such as Ge1 counts that element's sites, in the structure's order.", "r²SCAN puts the magnetic metals Cr, Fe and Co too low in energy beside many of their compounds, so one that has been made can seem unstable, most of all where that element is among its competing phases.", "Plain r²SCAN's moments in the antiferromagnetic metals that we tested were about right where the measured ones are large, but 1 to 2 μB too high where those are about 2 μB or less. Plain r²SCAN also gives moments, small or large, to many metals that have no magnetic order."], "caution": "Some of these results are doubtful; see the notes after them.", "structure": {"cell": {"a": 4.336, "b": 4.45, "c": 17.176}, "sites": [["La", "2a", 0, 0, 0], ["La", "2b", 0.5, 0, 0.2123], ["Fe", "2a", 0, 0, 0.7898], ["Pd", "2b", 0.5, 0, 0.4254], ["Ge", "2a", 0, 0, 0.3509], ["Ge", "2a", 0, 0, 0.6506], ["Ge", "2b", 0.5, 0, 0.569], ["Ge", "2b", 0.5, 0, 0.8535]], "relaxed_in": "r²SCAN", "starting_structure": "a calculated one from the Open Quantum Materials Database"}, "values": {"magnetic_order": "antiferromagnetic", "kind_of_order_is_decided_in_this_method": true, "net_moment_μB_per_formula_unit": 0.0, "site_moments_μB": {"Fe": [2.4, -2.4], "Ge1": [0.03, -0.03]}, "list_of_orders": [{"order": "spins opposed in all of the Fe–Fe pairs at 4.34 Å, none at 4.46 Å and half at 8.88 Å", "energy_meV_per_magnetic_atom": -67}, {"order": "the ground state's order (spins opposed in all of the Fe–Fe pairs at 4.34 Å, none at 4.46 Å and none at 8.88 Å)", "energy_meV_per_magnetic_atom": -65}, {"order": "spins opposed in all of the Fe–Fe pairs at 4.34 Å, none at 4.46 Å and all at 8.88 Å", "energy_meV_per_magnetic_atom": -61}, {"order": "parallel spins", "energy_meV_per_magnetic_atom": 0}]}, "ground_state": {"method": "r²SCAN", "program": "dft", "energy_above_hull_meV_per_atom": 34}, "notes_on_the_results": {"notes": ["By their coarse meshes of k-points, the list's energies can be several meV off.", "Spins are opposed in all of the Fe–Fe pairs at 4.34 Å and in none at 4.45 Å. The spins form alternating (100) layers, 4.3 Å apart.", "This is the lowest state found from eight collinear starts. The list's distances and energies, per Fe, are from rougher runs with fewer k-points, on the structure relaxed from parallel spins. With the two compared states relaxed and with the full k-points, this state lies 67 meV per Fe below parallel spins. The order that is lowest in the list ends 1.6 meV per Fe above this one. The list leaves out further states, from 0.0 up."]}}